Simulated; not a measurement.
{"formula": "C7H7N2O8Pr", "space_group": "P-1", "property": "relaxed structure and formation energy", "method": {"name": "r²SCAN+rVV10", "program": "our DFT code", "known_error": "On molecular and organic crystals with hydrogen in our tests, none with a Hubbard U, it put 14 formation energies 0.1 eV per atom below their measured enthalpies, and made volumes 5% too small, on average. Its competing phases and elements may have used any of our builds. Put on one zero, their energies agreed within 0.13 meV per atom in nine of ten, but about one magnetic run in fifty ended in another state."}, "notes": ["The hull is built from a list of measured and predicted phases of these elements, in the same method. Most of those were relaxed by a learned potential and then loosely by DFT, which in a few left the potential's cell as it was.", "The formation energy leaves out zero-point energy, which matters with so much hydrogen.", "An organic compound can lie far above the hull and still keep, since its bonds change only over high barriers.", "The groups are judged by their atoms' distances, and leave out bonds to metals.", "A label such as C1 counts that element's sites, in the structure's order.", "Our list of phases has no other structure of this formula, so none was compared.", "Pr is calculated as trivalent, with its 4f electrons held in the core, so their moment and levels are left out. Its PAW file is pslibrary's, regenerated with an added f projector that was set by agreement with VASP.", "Holding 4f in the core leaves false steps in formation energy from one lanthanide to the next. In our tests against measurement, and relative to La₂O₃, the sesquioxides in plain r²SCAN are bound too weakly by 0.4 eV for each Pr, 0.25 for Nd and 0.1 for Sm, and too strongly by up to 0.1 for Tb to Er and 0.2 for Tm. Gd's and Lu's, with 4f in the valence, are 0.15 and 0.2 too weak on that scale. The steps are smaller in alloys. The energy above the hull mostly cancels these steps. A frozen 4f shell overstates the lanthanides' contraction. In our r²SCAN tests against measured cells, insulators' volumes were typically 2% too large with Pr or Nd and 1 to 2% too small with Dy to Tm, against 0.5% too large with Y, La or Lu. Pr's filled 4f level can really lie above the anions' bands, and narrow the gap greatly. Pr₂O₃'s measured optical gap is 3.9 eV (quoted by Boust et al., arXiv:2110.00400), while in our test HSE06 gave 5.3 with Pr's 4f shell frozen.", "The gap in r²SCAN+rVV10 is usually too narrow, unless a real 4f level lies inside it."], "values": {"formation_energy_eV_per_atom": -1.014, "energy_above_hull_meV_per_atom": 147, "band_gap_eV": 3.15, "gap_is_direct": false, "least_direct_gap_eV": 3.18, "density_g_per_cm3": 2.55, "volume_Å3_per_atom": 10.09, "magnetic_order_without_4f_moments": "none", "covalent_groups_of_non_metals_per_formula_unit": {"C2O4": 1, "C5H3N2O2": 1, "H2O": 2}, "dimensions_of_bonding": 2, "is_polar": false, "nearest_neighbours_Å": {"O–H": 0.98, "C–H": 1.08, "C–O": 1.24, "C–N": 1.33, "Pr–O": 2.48}, "neighbours": {"Pr": "9 O at 2.48 to 2.84 Å and 1 N at 2.78 Å", "C1, C2 and C7": "2 O at 1.24 to 1.27 Å (123 to 126° apart) and 1 C at 1.49 to 1.56 Å", "C3": "1 N at 1.34 Å and 2 C at 1.39 and 1.49 Å", "C4, C5 and C6": "1 H at 1.08 to 1.09 Å, 1 N at 1.33 Å and 1 C at 1.39 Å (N–C–C 121°)", "O1": "1 C at 1.24 Å and 1 Pr at 2.84 Å", "O2, O5, O6 and O8": "1 C at 1.25 to 1.26 Å and 1 Pr at 2.50 to 2.53 Å", "O3 and O7": "2 H at 0.98 to 1.00 Å (100 to 105° apart) and 1 Pr at 2.48 to 2.55 Å", "O4": "1 C at 1.27 Å and 2 Pr at 2.55 and 2.59 Å", "N1": "2 C at 1.33 and 1.34 Å (117° apart) and 1 Pr at 2.78 Å", "N2": "2 C at 1.33 Å (117° apart)", "H1, H2 and H4": "1 O at 0.98 Å, facing 1 O at 1.78 to 1.85 Å (O–H···O 153 to 169°)", "H3, H6 and H7": "1 C at 1.08 to 1.09 Å", "H5": "1 O at 1.00 Å, facing 1 N at 1.72 Å (O–H···N 173°)"}, "shortest_distances_of_other_pairs_Å": {"Pr–C": 3.07}, "lowest_mixture_of_other_formulas": [{"formula": "NH4HCO3", "space_group": "Pccn", "share_of_atoms": 0.35, "formation_energy_eV_per_atom": -0.965, "structure_is_from": "the Materials Project"}, {"formula": "Pr2(CO3)3", "space_group": "I2_13", "share_of_atoms": 0.28, "formation_energy_eV_per_atom": -2.436, "structure_is_by_analogy": true}, {"formula": "NH4CH2O2N", "space_group": "Ibam", "share_of_atoms": 0.193, "formation_energy_eV_per_atom": -0.731, "structure_is_from": "the Materials Project"}, {"formula": "C", "share_of_atoms": 0.168}, {"formula": "N2", "space_group": "P4_2/mnm", "share_of_atoms": 0.01, "formation_energy_eV_per_atom": -0.047, "structure_is_from": "the Materials Project"}], "energy_above_that_mixture_meV_per_atom": 147}, "structure": {"cell": {"a": 7.819, "b": 8.597, "c": 8.669, "alpha": 115.4, "beta": 100.06, "gamma": 97.36}, "sites": [["Pr", "2i", 0.1612, 0.4187, 0.1772], ["C", "2i", 0.0723, 0.9945, 0.0711], ["C", "2i", 0.1093, 0.3452, 0.7518], ["C", "2i", 0.2275, 0.2208, 0.7466], ["C", "2i", 0.243, 0.0894, 0.5891], ["C", "2i", 0.4189, 0.1297, 0.9016], ["C", "2i", 0.4337, -0.0032, 0.7436], ["C", "2i", 0.4407, 0.5246, 0.5658], ["O", "2i", 0.0074, 0.3245, 0.6136], ["O", "2i", 0.0563, 0.849, 0.0755], ["O", "2i", 0.0783, 0.7033, 0.713], ["O", "2i", 0.1142, 0.467, 0.9035], ["O", "2i", 0.1927, 0.1301, 0.171], ["O", "2i", 0.2827, 0.5251, 0.5035], ["O", "2i", 0.3004, 0.7264, 0.2503], ["O", "2i", 0.4907, 0.4394, 0.2783], ["N", "2i", 0.3128, 0.2386, 0.903], ["N", "2i", 0.344, 0.9756, 0.5883], ["H", "2i", 0.0231, 0.7168, 0.6106], ["H", "2i", 0.1606, 0.6299, 0.6638], ["H", "2i", 0.1723, 0.075, 0.4624], ["H", "2i", 0.2278, 0.7744, 0.1853], ["H", "2i", 0.3243, 0.8138, 0.3773], ["H", "2i", 0.4935, 0.1501, 0.0289], ["H", "2i", 0.4787, 0.0915, 0.2567]], "relaxed_in": "r²SCAN+rVV10", "before_relaxation": {"source": "a measured one from the Crystallography Open Database", "space_group": "P-1", "cell": {"a": 7.99, "b": 8.681, "c": 8.779, "alpha": 115.54, "beta": 101.87, "gamma": 96.13}, "sites": [["Pr", "2i", 0.1607, 0.414, 0.1761], ["C", "2i", 0.0713, 0.9932, 0.0708], ["C", "2i", 0.1032, 0.3426, 0.7514], ["C", "2i", 0.2232, 0.2207, 0.7481], ["C", "2i", 0.2417, 0.095, 0.592], ["C", "2i", 0.4161, 0.1298, 0.902], ["C", "2i", 0.4346, 0.0045, 0.7467], ["C", "2i", 0.4432, 0.5261, 0.5644], ["O", "2i", 0.0046, 0.3238, 0.613], ["O", "2i", 0.0579, 0.8501, 0.0738], ["O", "2i", 0.0753, 0.6975, 0.7134], ["O", "2i", 0.1059, 0.4612, 0.903], ["O", "2i", 0.1904, 0.1282, 0.1718], ["O", "2i", 0.2858, 0.5218, 0.5002], ["O", "2i", 0.2982, 0.7172, 0.2507], ["O", "2i", 0.4847, 0.4305, 0.2783], ["N", "2i", 0.3077, 0.2381, 0.9045], ["N", "2i", 0.3455, 0.9834, 0.5908], ["H", "2i", 0.021, 0.711, 0.627], ["H", "2i", 0.168, 0.659, 0.705], ["H", "2i", 0.1809, 0.088, 0.486], ["H", "2i", 0.269, 0.764, 0.185], ["H", "2i", 0.361, 0.783, 0.355], ["H", "2i", 0.4807, 0.1394, 0.008], ["H", "2i", 0.4882, 0.0674, 0.2489]]}}, "measured": ["Measured at 294 K: a = 7.990 Å, b = 8.681 Å, c = 8.779 Å, α = 115.54°, β = 101.87° and γ = 96.13° (Li et al., Inorganic Chemistry, 2006; COD 4333034). The relaxed volume is 3.8% smaller. In the measured cell, the relaxed fractional coordinates put every atom but H within 0.09 Å of its measured place, and every H within 0.44 Å. A measured place of H is often rough, above all where it was found with X-rays, which hardly see H and put it too near the atom that it is bonded to."], "notes_on_the_results": {"notes": ["DFT reaches this structure both by itself and after a learned potential has taken the relaxation's first steps. No distortion of lower symmetry was looked for, except any that an order of spins or orbitals brings, so the crystal may be unstable against one.", "Through its 9 O and 1 N, Pr shares an edge with 1 Pr. That count leaves out C.", "The strongest bonds, judged by their lengths, form layers, and the shortest contact between those is N–H at 1.72 Å. Between atoms other than H it is O–O at 2.69 Å.", "The formation energy is relative to double hcp Pr, graphite, O₂ molecules, N₂ molecules and H₂ molecules.", "No moments survive from a start with parallel spins.", "The band gap is indirect, from the zone-boundary point k = (0.5, 0, −0.5) to the zone-boundary point k = (0, 0.5, −0.5). The least direct gap lies at the zone-boundary point k = (0, 0.5, −0.5). Here k is in the reciprocal axes of the conventional cell."]}, "run_times": {"relaxation_and_ground_state": ["The learned potential PET-OMat, first guess at the structure, which DFT may not use (50 atoms): 31 s on 4 vCPUs (AMD EPYC).", "Our DFT code, r²SCAN+rVV10 single point, 2 runs (50 atoms, 3×3×3 k-mesh, spin-polarised): 19 to 22 s each on 16 vCPUs (AMD EPYC).", "Our DFT code, r²SCAN+rVV10 relaxation, 4 runs (50 atoms): from 11 s (3×3×3 k-mesh, 2 steps) to 38 s (3×3×3 k-mesh, 11 steps) on 16 vCPUs (AMD EPYC), summing to 91 s.", "Our DFT code, r²SCAN+rVV10 single point with band energies, 2 runs (50 atoms, 3×3×3 k-mesh): 21 s (bands at 52 k-points) and 34 s (bands at 93 k-points) on 16 vCPUs (AMD EPYC).", "Together these used 52 vCPU-minutes."]}}